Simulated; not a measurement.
{"formula": "NaCuTiS3", "space_group": "Pnma", "property": "spin–orbit splittings at the band edges", "method": {"name": "r²SCAN with spin–orbit coupling", "program": "dft", "known_error": "In our tests on 11 semiconductors with no atom heavier than tellurium, r²SCAN's split-off energies were typically 5% under the measured ones (in Carrier and Wei, arXiv:cond-mat/0403409), while its gaps are usually too narrow, and its spin splittings have had only one test against measurement (Sakano et al., arXiv:1205.3005)."}, "notes": ["The bands, and so the gap, were made self-consistent with spin–orbit coupling, with no atom moved.", "The crystal has an inversion, which with time reversal keeps every level twofold, so no band's spins are split.", "Coordinates of k are in the reciprocal axes of the conventional cell.", "The remaining notes are on the crystal's structure and ground state.", "r²SCAN puts Cu's and Ag's filled d levels too high, so such a compound's gap is typically 0.6 to 1.1 eV too narrow, and can close."], "structure": {"cell": {"a": 12.886, "b": 3.572, "c": 9.587}, "sites": [["Na", "4c", 0.234, 0.25, 0.0421], ["Cu", "4c", 0.4885, 0.25, 0.5947], ["Ti", "4c", 0.0116, 0.25, 0.3258], ["S", "4c", 0.0948, 0.25, 0.5653], ["S", "4c", 0.3665, 0.25, 0.761], ["S", "4c", 0.401, 0.25, 0.3728]], "relaxed_in": "r²SCAN", "starting_structure": "a calculated one from the Materials Project"}, "values": {"r²SCAN_gap_without_the_coupling_eV": 0.29, "r²SCAN_gap_with_the_coupling_eV": 0.29, "valence_top_at": "Γ", "conduction_bottom_at": "near k = (0, 0, 0.42)", "valence_spin_splitting_meV": 0, "valence_spin_splitting_coefficient_α_eV_Å": 0, "conduction_spin_splitting_meV": 0, "conduction_spin_splitting_coefficient_α_eV_Å": 0}, "ground_state": {"method": "r²SCAN", "program": "dft", "energy_above_hull_meV_per_atom": 0, "magnetic_order": "none"}, "notes_on_the_results": {"notes": ["Without the coupling, neither edge is a threefold level that lies clear of the other bands, so no split-off energy is given."]}, "run_times": {"this_property": ["r²SCAN+SOC single point with band energies (24 atoms, 40 k-points, with a search for the band edges over many further k-points): 42 s on 16 vCPUs (AMD EPYC)."]}}